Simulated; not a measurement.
{"fragment": "RuCl2(CO)3", "formula": "RuC3O3Cl2", "covered_by": "B*, 38 in the cell, or 23.9 a nm²", "face": "Ru(0001)", "about": "Part of a network of reactions for the thermal atomic layer deposition of Ru on itself. The slab was cut from the crystal at rev-vdW-DF2's lattice (a = 2.711, c = 4.276 Å), and is 6.4 Å thick, with its lowest 50% of atoms held. In rev-vdW-DF2's tests of this slab with Cl, CO and an adatom, a finer k-mesh than the energies' moved an energy of adsorption by up to 0.01 eV (0.5%), a wider cell (where the site was the same) by 0.01 eV (0.6%), and more held layers by 0.07 eV (3.3%), where the percentages are of those energies' mean size.", "method": "Plane-wave PAW DFT in our DFT code. rev-vdW-DF2 made the structures and vibrations, from starts that learned potentials proposed, and r²SCAN+rVV10, optB88-vdW and RPBE are single points on those structures. optB88-vdW is close kin to rev-vdW-DF2, so their agreement shows little. RPBE has no dispersion, so it binds large fragments too weakly, to the slab and to each other. A star marks what is adsorbed. Energies are electronic, with no zero-point energy unless they say so. PET-MAD ran with D3 dispersion. The slab is Ru100, with its lowest 50 atoms held, in a cell of 1.59 nm² by 27.5 Å, with a dipole correction. Its k-mesh is 2×2 shifted for structures and 3×3 shifted for energies, which are extrapolated from a Gaussian smearing of 0.2 eV. Each energy had a search for lower electronic states. rev-vdW-DF2's also tested for a magnet, and the other methods have spin only where it found one. In a bond or a structure the slab's atoms are marked (s) and the layer's (l), and z is from the slab's highest atom under the layer alone. Atoms count as bonded within 1.22 times the sum of their covalent radii plus 0.1 Å, and hollows of different stacking aren't told apart. Wavenumbers are with the slab held still, so by the reduced mass the stretch of a bond to one of its atoms is too low, by up to about half where that atom is much the lighter. The layer is held still too, so the stretch of a heavy atom's bond to one of its light atoms can be several times too low. The layer serves as the surface. Its atoms stay near their places in the lowest arrangement found in which all touch the slab, and none of the slab's moves by over about 1.8 Å. Each energy is taken against that layer alone. Whatever the equation names is added to the whole layer. Whether such a layer would form, or last at a process's temperature, isn't tested here.", "the_layer_alone_in_rev-vdW-DF2": {"copies_by_their_bonds": {"B to 2 Ru": 17, "B to 3 Ru": 17, "B to 1 Ru": 4}, "contacts_of_bonding_length_between_copies": {"B–B": 65}}, "known_errors": ["Against 9 binding energies of H, O and small molecules on Ru, Rh and Ir, derived from measurements, the mean absolute error was 0.33 eV (29% of the mean size) in rev-vdW-DF2, 0.49 (43%) in r²SCAN+rVV10, 0.33 (29%) in optB88-vdW and 0.29 (25%) in RPBE. In rev-vdW-DF2, all of them were too strong. RPBE's error is mostly that of NH₃ and two alkanes, which it binds too weakly or not at all. In rev-vdW-DF2, 7 differences between them of over 0.2 eV (0.61 on average) were 25% off, and 100% had the right sign. So rev-vdW-DF2 missed our pass mark (0.2 eV and 25%, with differences under 50% off and 85% right in sign). Trends between faces are barely tested. No measured case had a halogen, a precursor or a large ligand, or was on Mo or a compound.", "In all 26 whole reactions that were checked against tabulated enthalpies (of metal halides, carbonyls and RuO₄), all four methods put the way from the gaseous precursor to the film too far uphill, by a mean 1.6 to 1.9 eV a molecule (47% to 57% of the mean size). Their spread doesn't show this error, and how it's shared among the steps is unknown.", "That check is of clean faces. Among spectators only two values were checked, water's binding among O on Ru and CO's barrier to burning among O on Rh (with 0.44 of a layer, against the measured 0.5), and the mean absolute error was 0.18 eV (20% of the mean size) in rev-vdW-DF2, 0.33 (37%) in r²SCAN+rVV10, 0.18 (21%) in optB88-vdW and 0.27 (30%) in RPBE. These are too few for a pass.", "A lower arrangement may exist. A fragment that is no step's reactant has seldom had such a start.", "Of 161 random states and tops on covered faces, a search twice as long from another seed found one lower by over 0.1 eV for 29 (18%), by 1.12 eV at most, and only a higher one for 25. It found one for 1 of the 2 that had none.", "In 14 random cases with no spin in the narrower cells, VASP's r²SCAN+rVV10 gave the saddles' heights over their two ends within 0.008 eV of this program's on average (1.0% of their mean size), and 0.04 eV at worst."], "search": "The learned potential PET-MAD relaxed 112 starts, and then 96 changes to the lowest. The starts brought the free molecule down onto the layer, and as that could bond its centre to the surface, 72 more were docked. Another learned potential relaxed the lowest again, with more starts. DFT relaxed 4 of the proposed structures.", "reaction": "RuCl2(CO)3(g) → RuCl2(CO)3*", "its_energy_eV": {"covered": {"rev-vdW-DF2": -2.79, "r²SCAN+rVV10": -2.94, "optB88-vdW": -2.81, "RPBE": -1.51, "range": "1.43 eV, 57% of their mean size (0.15 eV without RPBE)", "signs": "agree"}, "clean": {"rev-vdW-DF2": -4.84, "r²SCAN+rVV10": -5.38, "optB88-vdW": -4.75, "RPBE": -2.7}}, "rise_from_the_clean_face_eV": {"rev-vdW-DF2": 2.04, "r²SCAN+rVV10": 2.44, "optB88-vdW": 1.94, "RPBE": 1.19, "range": "1.25 eV, 66% of their mean size (0.50 eV without RPBE)", "signs": "agree"}, "in_rev-vdW-DF2": {"bonded": "Ru to 1 B; Cl to 1 B (×2)", "bonded_on_the_clean_face": "Ru to 3 Ru; C to 1 Ru (×2); Cl to 2 Ru (×2)", "bonds_to_the_slab_Å": {"Ru1–B(l)": [2.28], "Cl8–B(l)": [1.89], "Cl9–B(l)": [1.91]}, "own_bonds_Å": {"Ru1–C2": 1.98, "C2–O3": 1.15, "Ru1–C4": 1.87, "C4–O5": 1.15, "Ru1–C6": 1.88, "C6–O7": 1.15, "Ru1–Cl8": 2.5, "Ru1–Cl9": 2.47}, "bader_charge_e": -0.56, "bader_charges_e": {"Ru1": 0.85, "C2": 0.98, "O3": -1.09, "C4": 1.01, "O5": -1.08, "C6": 0.99, "O7": -1.09, "Cl8": -0.58, "Cl9": -0.55}, "work_function_eV": {"the_layer_alone": 5.3, "with_it": 4.88}, "structure_Å": "Ru1 0.00 0.00 4.27; C2 0.42 -0.14 6.20; O3 0.50 -0.18 7.34; C4 -1.70 -0.77 4.44; O5 -2.74 -1.23 4.59; C6 -0.77 1.71 4.35; O7 -1.26 2.75 4.40; Cl8 2.30 0.91 3.89; Cl9 1.06 -2.18 3.83; B(l) -0.61 0.08 2.08; B(l) 2.25 1.41 2.07; B(l) 0.86 -2.61 1.98"}, "notes": ["Some of the clean face's values are from a cell of another width."], "doubts": ["Some of these results are doubtful; see the notes after them."], "notes_on_the_results": {"doubts": ["In rev-vdW-DF2 1 of 4 starts of RuCl2(CO)3* didn't stay as they were. The lowest of those became RuCl(CO)3* + Cl*, 0.01 eV below the given state, which may be short-lived.", "In rev-vdW-DF2 1 of 5 starts of RuCl2(CO)3* on the clean face didn't stay as they were. The lowest of those became RuCl(CO)3* + Cl*, 0.22 eV below the given state, which may be short-lived.", "On PET-MAD 61 of 112 starts of RuCl2(CO)3* on the clean face broke up, so it may split as it lands. Its state is only the lowest that stayed whole."]}, "run_times": ["a search for a fragment's layers with the learned potential PET-MAD (138 atoms): 4,874 s on 16 vCPUs (Intel Xeon).", "anneals by molecular dynamics, and relaxations with a learned potential, and not DFT (138 atoms): 39 s on one shared H100.", "relaxations with a learned potential, and not DFT, 2 runs (138 to 147 atoms): 2 to 33 s each on one shared H100.", "rev-vdW-DF2 relaxation of a slab in our DFT code, 9 runs (138 to 147 atoms): 167 to 1,214 s each on 16 vCPUs (AMD EPYC, Intel Xeon).", "rev-vdW-DF2 single point on a slab in our DFT code, with a search for lower electronic states, 3 runs (138 atoms): 90 to 1,057 s each on 16 vCPUs (AMD EPYC).", "a search for a fragment's poses with the learned potential PET-MAD (147 atoms): 1,848 s on 16 vCPUs (AMD EPYC).", "r²SCAN+rVV10 single point on a slab in our DFT code, with a search for lower electronic states, 2 runs (138 to 147 atoms): 484 to 1,329 s each on 16 vCPUs (AMD EPYC, Intel Xeon).", "optB88-vdW single point on a slab in our DFT code, with a search for lower electronic states, 2 runs (138 to 147 atoms): 162 to 189 s each on 16 vCPUs (AMD EPYC).", "RPBE single point on a slab in our DFT code, with a search for lower electronic states, 2 runs (138 to 147 atoms): 101 to 395 s each on 16 vCPUs (AMD EPYC, Intel Xeon).", "a run of our DFT code that needed more memory (147 atoms): 372 s on 16 vCPUs (AMD EPYC).", "rev-vdW-DF2 single point on a slab in our DFT code, with a search for lower electronic states (147 atoms): 545 s on 32 vCPUs (AMD EPYC).", "rev-vdW-DF2 force constants of an adsorbate by finite differences in our DFT code, 2 runs (147 atoms): 918 to 2,089 s each on 16 vCPUs (AMD EPYC, Intel Xeon)."]}